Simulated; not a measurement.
{"formula": "Ba3Sr4(BO3)3F5", "space_group": "P6_3mc", "property": "orbital make-up of the electronic states", "method": {"name": "r²SCAN, with Löwdin's projections of the states", "program": "our DFT code", "known_error": "In our tests on 61 crystals, our DFT code and VASP agreed within 0.05 eV on a centre and 1 point on a share nine times in ten, but another choice of orbitals often changes a share by 10 to 60% of itself, and typically moves a centre by 0.1 eV, or by 0.3 for an early metal's d and 0.7 for a metal's p."}, "notes": ["Our DFT code projects the states on free atoms' orbitals, made orthogonal by Löwdin's method, and our own script averages over energy, so counts and shares are approximate.", "A shell's centre is the mean energy of the middle 80% of its filled states, over all its element's atoms, and its marks are the means around their 10% and 90% points. Its count includes its share of the bonds, so a formally empty shell has one too.", "What a shell has below the lowest energy that is counted, as in the 2s bands of N, O and F, is left out, so its count can be short.", "Energies are from the valence-band top, and states are counted down to −12 eV, or −17 for Ba 5p. A shell may have gaps between its marks, so its centre is a mean and needn't be a level. Weight in a distant band can pull a mark far out, and the centre too.", "The shares of the highest filled and the lowest empty state are means over any states that are degenerate with them. Those within 0.3 eV can differ, since a flatter band nearby can outweigh that state.", "The rest of the states lies in shells that aren't named, such as most elements' outer s, or in no orbital, as between the atoms. Most metals' empty p shells aren't projected on, so their neighbours' counts and shares take in part of that weight.", "The empty d shells of Ba and Sr are projected on for the shares, and not for the counts.", "The d shells of Ba and Sr are wide enough to take in part of the neighbours' states, so their weight in the filled states can be too high.", "These states are calculated without spin–orbit coupling, which would split Ba 5p.", "The remaining notes are on the crystal's structure and ground state.", "The gap in r²SCAN is typically 20 to 30% too narrow, by our tests."], "caution": "The crystal's structure or ground state is in some doubt; see the notes after the results.", "structure": {"cell": {"a": 10.732, "c": 7.048}, "sites": [["Ba", "6c", 0.1409, 0.8591, 0], ["Sr", "2b", "1/3", "2/3", 0.2306], ["Sr", "6c", 0.4642, 0.5358, 0.6581], ["B", "6c", 0.1889, 0.8111, 0.4383], ["O", "6c", 0.1657, 0.8343, 0.6241], ["O", "12d", 0.0906, 0.402, 0.3444], ["F", "2a", 0, 0, 0.3993], ["F", "2b", "1/3", "2/3", 0.579], ["F", "6c", 0.4223, 0.5777, -0.0169]], "relaxed_in": "r²SCAN", "starting_structure": "a measured one from the Crystallography Open Database"}, "values": {"filled_shells": {"Ba 5p": {"electrons_per_atom": 5.9, "centre_eV": -10.89, "lower_mark_eV": -11.0, "upper_mark_eV": -10.2}, "B 2p": {"electrons_per_atom": 1.1, "centre_eV": -3.83, "lower_mark_eV": -4.7, "upper_mark_eV": -3.0}, "O 2p": {"electrons_per_atom": 5.1, "centre_eV": -2.15, "lower_mark_eV": -4.7, "upper_mark_eV": -0.3}, "F 2p": {"electrons_per_atom": 5.8, "centre_eV": -3.23, "lower_mark_eV": -4.1, "upper_mark_eV": -2.7}}, "shares_within_0.3_eV_of_the_valence_band_top_percent": {"O 2p": 93, "Sr 4d": 2, "Ba 5d": 2, "F 2p": 2, "the rest": 1}, "shares_within_0.3_eV_of_the_conduction_band_bottom_percent": {"Ba 5d": 66, "B 2p": 10, "O 2p": 7, "Sr 4d": 4, "F 2p": 3, "the rest": 11}, "shares_of_the_highest_filled_state_percent": {"O 2p": 96, "Sr 4d": 1, "Ba 5d": 1, "the rest": 2}, "shares_of_the_lowest_empty_state_percent": {"Ba 5d": 64, "B 2p": 13, "O 2p": 7, "Sr 4d": 6, "F 2p": 3, "the rest": 8}}, "ground_state": {"method": "r²SCAN", "program": "our DFT code", "energy_above_hull_meV_per_atom": 0, "magnetic_order": "none"}, "notes_on_the_results": {"notes": ["The highest energy at which Ba 5p holds most of the states is −10.70 eV, and the next band begins 5.30 eV above that.", "The remaining notes are on the crystal's structure and ground state.", "The crystal's relaxation moved far from the starting structure."]}, "run_times": {"this_property": ["Our DFT code, r²SCAN single point with density of states, 2 runs (48 atoms, 36 k-points, 288-point k-mesh for the density of states): 2.5 to 3.1 min each on 16 vCPUs (AMD EPYC).", "Of these, the runs added for the analysis of the shells (methods run: r²SCAN) used 50 vCPU-minutes.", "Of these, the runs added for the analysis of the band edges (methods run: r²SCAN) used 41 vCPU-minutes.", "A calculation may also rest on runs that weren't added for it."]}}